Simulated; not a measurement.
{"formula": "Cs2CdSn3Se8", "space_group": "P2_12_12_1", "property": "point defect", "of": {"defect": "In on Cd's site"}, "method": {"name": "HSE06 supercell at one k-point, with the atoms held where r²SCAN+rVV10 left them after a search in PBEsol, and corrected for its size", "program": "VASP 6.6.1, with our DFT code for the band gap and the permittivities, and pydefect 0.10.1 for the correction"}, "notes": ["Charges from +1 to −1 were calculated, in a supercell of 112 atoms whose images lie 15.0 Å apart. There, at one mean-value k-point, away from Γ, VASP relaxed eleven defect structures with PBEsol, and then, with r²SCAN+rVV10, the best at each charge that the defect held. A relaxation stops, often at its first step in the second functional, once it is predicted to gain under 4 meV more in the first or 8 meV in the second, and that gain is counted. One that runs out of steps may have up to 50 meV left. The size correction (after Kumagai and Oba) uses a static permittivity taken as 7.8 to 11.7 by axis. In our DFT code's perturbation theory with r²SCAN a polar vibration is too near zero in frequency to fix the permittivity, and that vibration is taken as real and very soft.", "Only the nearest neighbours are listed, so longer bonds may be left out.", "A shallow level's depth isn't the hybrid's own, since the model takes its mass and permittivity from the study in r²SCAN.", "The remaining notes are on the crystal's structure and ground state.", "The gap in r²SCAN+rVV10 is typically 20 to 30% too narrow, by our tests."], "structure": {"cell": {"a": 7.962, "b": 12.67, "c": 18.559}, "sites": [["Cs", "4a", 0.2442, 0.1844, 0.1565], ["Cs", "4a", 0.249, 0.8787, 0.0499], ["Cd", "4a", 0.0169, 0.9978, 0.3461], ["Sn", "4a", 0.0077, 0.479, 0.6535], ["Sn", "4a", 0.2341, 0.4258, 0.9847], ["Sn", "4a", 0.2393, 0.4433, 0.3231], ["Se", "4a", 0.0088, 0.1163, 0.9499], ["Se", "4a", 0.0151, 0.107, 0.7376], ["Se", "4a", 0.0253, 0.8751, 0.2298], ["Se", "4a", 0.0337, 0.8682, 0.4587], ["Se", "4a", 0.2358, 0.6323, 0.1588], ["Se", "4a", 0.2352, 0.6239, 0.9542], ["Se", "4a", 0.2411, 0.8596, 0.8506], ["Se", "4a", 0.2411, 0.6418, 0.3546]], "relaxed_in": "r²SCAN+rVV10", "starting_structure": "a measured one from the Crystallography Open Database"}, "values": {"host_band_gap_eV": 2.02, "stable_charges": [1, 0], "further_charges_may_be_stable": true, "transition_levels": [{"charges": "+1/0", "above_valence_band_eV": 1.98, "below_conduction_band_eV": 0.04, "kind": "shallow donor"}]}, "ground_state": {"method": "r²SCAN+rVV10", "program": "our DFT code", "energy_above_hull_meV_per_atom": 0, "magnetic_order": "none"}, "notes_on_the_results": {"notes": ["VASP then ran HSE06 on four of the defect's structures and on the perfect cell, with the atoms held. Those are the states that were stable in r²SCAN or might become so, and the hybrid hasn't tested any other charge. The valence-band top is the perfect cell's highest level, moved by r²SCAN's step from its k-point to the true top, and the gap of 2.0 eV is HSE06's by our DFT code. These values leave out spin–orbit coupling, which narrows the ground state's gap by 0.08 eV.", "As the Fermi level rises through the gap, the defect's charge goes from +1 to 0. (+1/0) is shallow: no deeper state of its electron was found, and a hydrogen-like model with a calculated band mass of 0.25 free-electron masses binds it by roughly 0.04 eV. No negative state was found to be stable in the gap (but no starting structure put a second electron into the first one's distortion).", "Counting from the valence-band top, the study from r²SCAN+rVV10's energies, in the same gap, has (+1/0) at 1.83 eV. That study's energy at a charge of 0 isn't plain r²SCAN's, whose self-interaction tends to spread a carrier. The trapped electron's energy is taken from its orbital, as calculated in the same structure without that carrier. Not all of that study's levels are settled.", "At a charge of +1, it has 4 Se at 2.59 Å, where Cd had 4 Se at 2.65 Å.", "At a charge of −1 the extra electrons spread widely from each of the search's usual starting structures that settled in PBEsol, whose conduction band lies too low. So four distorted starting structures were relaxed again at a k-point where that band lies 0.25 eV higher. The lowest structure that kept those electrons localised was relaxed in r²SCAN+rVV10 at the usual k-point, and kept them there too."], "on_the_method": {"known_error": "Twenty donors' levels were 0.13 eV from measured ones on average, but the eight deeper than 0.1 eV were 0.3 off and the worst 1.2."}}, "run_times": {"this_property": ["Our DFT code, r²SCAN single point, 2 runs (56 atoms): 22 s (6 k-points) and 2.6 min (24 k-points) on 16 vCPUs.", "Our DFT code, r²SCAN single point with band energies, 3 runs (56 atoms, 6 k-points): from 2.4 min (bands at 27 k-points) to 6.4 min (bands at 14 k-points) on 16 vCPUs (Intel Xeon), summing to 13 min.", "Our DFT code, HSE06 single point with band energies (56 atoms, 4 k-points, bands at 1 k-point): 24 min on 32 vCPUs (Intel Xeon).", "Our DFT code, r²SCAN single point with band energies (56 atoms, 18 k-points, bands at 4 k-points): 55 s on 16 vCPUs (AMD EPYC).", "Our DFT code, r²SCAN DFPT Γ-point phonons, permittivity and Born charges with their ground state (56 atoms, 12 k-points, 24-point k-mesh for the density and further k-points of its own for the field's response): 31 min on 16 vCPUs (AMD EPYC).", "pydefect, finite-size charge corrections, 20 runs: 2 to 5 s each on 4 vCPUs, summing to 62 s.", "Its runs, timed or not, include those on the perfect crystal, and the semilocal search for the defect's structures."]}}